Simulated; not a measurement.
{"formula": "C8H10F2N6O3", "space_group": "P-1", "property": "effective masses", "method": {"name": "r²SCAN+rVV10 without spin–orbit coupling or phonons, as the bare bands' conductivity masses, averaged over each edge's carriers at 300 K", "program": "The DFT code and BoltzTraP2 26.3.1"}, "notes": ["A carrier's mass is the harmonic mean over directions.", "The distance to the next band is the least at one k-point, among the states within 0.1 eV of the edge.", "A density-of-states mass gives the effective density of states at 300 K, and can lie under the conductivity mass where a band isn't parabolic.", "Coordinates of k are in the reciprocal axes of the conventional cell.", "The remaining notes are on the crystal's structure and ground state.", "In a crystal of molecules, the gap in r²SCAN+rVV10 was typically 35 to 45% narrower than by G₀W₀ in our tests."], "caution": "Some of these results are doubtful; see the notes after them.", "values": {"electron_mass_mₑ": 2.7, "electron_masses_by_direction_mₑ": {"at 7° from the normal to the bc plane": 1.2, "at 4° from b": 4.5, "at 4° from the normal to the ab plane": 31}, "electron_density_of_states_mass_mₑ": 3.2, "effective_density_of_conduction_states_at_300_K_per_cm3": 1.4e+20, "conduction_bottom_at": "zone-boundary point k = (0.5, 0, 0)", "distance_to_the_next_conduction_band_eV": 0.06, "hole_mass_mₑ": 15, "hole_masses_by_direction_mₑ": {"at 7° from [110]": 11, "at 29° from [1−10]": 15, "at 17° from the normal to the ab plane": 28}, "hole_density_of_states_mass_mₑ": 7.8, "effective_density_of_valence_states_at_300_K_per_cm3": 5.5e+20, "valence_top_at": "zone-boundary point k = (0, 0, 0.5)", "distance_to_the_next_valence_band_eV": 0.04}, "structure": {"cell": {"a": 5.351, "b": 8.352, "c": 11.707, "alpha": 86.88, "beta": 83.55, "gamma": 76.83}, "sites": [["C", "2i", 0.0866, 0.4298, 0.2158], ["C", "2i", 0.1225, 0.058, 0.8756], ["C", "2i", 0.1262, 0.8385, 0.1329], ["C", "2i", 0.1414, 0.004, 0.2946], ["C", "2i", 0.1637, 0.4767, 0.803], ["C", "2i", 0.1705, 0.3301, 0.6387], ["C", "2i", 0.2021, 0.462, 0.3058], ["C", "2i", 0.2174, 0.932, 0.8027], ["H", "2i", 0.1562, 0.6114, 0.4477], ["H", "2i", 0.1971, 0.5941, 0.9483], ["H", "2i", 0.205, 0.1129, 0.438], ["H", "2i", 0.2243, 0.7548, 0.6107], ["H", "2i", 0.3952, 0.4006, 0.3242], ["H", "2i", 0.4058, 0.853, 0.8121], ["H", "2i", 0.4227, 0.7995, 0.237], ["H", "2i", 0.4482, 0.7141, 0.5106], ["H", "2i", 0.4465, 0.9444, 0.3915], ["H", "2i", 0.4512, 0.4267, 0.9065], ["O", "2i", 0.2326, 0.7211, 0.0711], ["O", "2i", 0.2813, 0.222, 0.5673], ["O", "2i", 0.3087, 0.6708, 0.5531], ["N", "2i", 0.0715, 0.5808, 0.3785], ["N", "2i", 0.089, 0.8992, 0.7168], ["N", "2i", 0.2476, 0.8788, 0.222], ["N", "2i", 0.2808, 0.0284, 0.3771], ["N", "2i", 0.28, 0.5045, 0.8916], ["N", "2i", 0.2836, 0.3577, 0.7303], ["F", "2i", 0.2079, 0.317, 0.1386], ["F", "2i", 0.2608, 0.091, 0.9566]], "relaxed_in": "r²SCAN+rVV10", "starting_structure": "a measured one from the Crystallography Open Database"}, "ground_state": {"method": "r²SCAN+rVV10", "program": "dft", "energy_above_hull_meV_per_atom": 174, "magnetic_order": "none"}, "notes_on_the_results": {"notes": ["The remaining notes are on the crystal's structure and ground state.", "Its volume ends 6% smaller than in the measured structure from which it began. The calculation leaves out thermal and zero-point expansion."], "on_the_method": {"known_error": "We have no test on crystals of molecules or on bands as narrow as its holes', whose masses depend strongly on the functional, and whose real carriers often hop as small polarons."}}, "run_times": {"this_property": ["r²SCAN+rVV10 single point with band energies, 5 runs (58 atoms, 24 k-points): from 12 s (bands at 58 k-points) to 59 s (bands at 320 k-points) on 16 vCPUs, summing to 3.1 min.", "BoltzTraP2, band interpolation and Boltzmann transport (58 atoms, 8 bands, 485 irreducible k-points): 4 s on 4 vCPUs (AMD EPYC).", "Together these used 50 vCPU-minutes."]}}